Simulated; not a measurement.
{"title": "A matched pair for the selective deposition of Ru: Ru(tmm)(CO)₃, with aniline as the inhibitor, on O-covered Mo and on SiO₂", "precursor": "Ru(tmm)(CO)₃ [tricarbonyl(trimethylenemethane)ruthenium]", "inhibitor": "aniline", "series": ["Selective deposition: Ru(tmm)(CO)₃ [tricarbonyl(trimethylenemethane)ruthenium], after aniline, on two surfaces. The first is each member in turn, and the second is amorphous SiO₂ with 4.1 OH per nm²"], "method": "Plane-wave PAW DFT, on periodic slabs. Learned potentials quenched any glass and proposed the poses and paths, and r²SCAN+rVV10 refined the lowest, so it gives the structures, bond lengths and charges. The other functionals' energies are single points on those structures, with hybrids only where the slab has a gap. A lower pose or path may exist, and only a few sorts of first reaction were searched. On a layer those were up to three sorts at what is left of the surface, and one attack on the inhibitor.", "known_errors": "Such calculations failed our test of whether they predict a measured selectivity. A kinetic rule, which we fixed beforehand, turned their energies into a call of growth on one surface, on the other, or with no selectivity. It was right for 22 of 50 published cases (44%), where always saying “no selectivity” is right for 25. Of the 25 selective cases it got 6 and had 3 backwards, and it called 9 of the other 25 selective. Where all the functionals agreed it was right for 19 of 38. On 24 further cases it got 11, as does that same guess. This tests the slabs, the energies and that rule together, and says nothing of any one energy's accuracy. The simpler comparisons of rates that are given here weren't tested themselves, and neither they nor the methods' agreement should be read as a forecast of whether or where a film grows. Each surface is one small, ideal patch, which is taken to stay as it is. A rate is that of the most reactive site that was found, however scarce, so a face with few such sites can seem as reactive as one with many. Steps, grain boundaries, dirt, later reactions, the precursor's decomposition in the gas and the growth of nuclei are left out, so a ratio of first steps' rates isn't a film's selectivity. This method's transition states missed our check against measurements: r²SCAN+rVV10 put 18 of 19, mostly of small molecules on silicon and metals, lower against the gas than experiments do, and was off by 0.38 eV on average (76% of their mean size, or 3.7 decades in a rate at 250 °C), and rev-vdW-DF2 by 0.30 eV (59%). A second check judged r²SCAN+rVV10's mean errors by pass marks that we fixed beforehand. Its measurements are mostly of small molecules, and its desorptions mostly of weakly bound ones, near 200 K. The 55 free-energy barriers to desorption from metals were 22% off, mostly too high, which passes, but is no better than guessing one value for all (rev-vdW-DF2 was 30% off, mostly too low, and misses). Without Au and Ag r²SCAN+rVV10's error is 32%, which would miss. The 31 on bare oxides and graphite were 18% off, which passes (rev-vdW-DF2 was 29% off, and misses). The 20 prefactors of desorption were 1.5 decades off, mostly too high, which only just passes, but is no better than guessing one value for all. The 16 free-energy barriers to a first reaction on metals were 26% off, mostly too low, which misses (rev-vdW-DF2 was 26% off, mostly too low, and misses). The 14 free-energy barriers to a layer's decomposition on metals were 51% off, mostly too high, which misses, and is no better than guessing one value for all (rev-vdW-DF2 was 50% off, and misses). The worst was four times too high, in a perfect layer that left its fragments no free site, and 3 more layers gave no value. The 10 chances that a precursor reacts at a collision were 4.2 decades off, too high in 8, which misses, and is no better than guessing one value for all (rev-vdW-DF2 was 4.0 decades off, too high in 8, and misses). About half of those references are our estimates from the dose that saturates a face, whereas the calculation is for its best site. The 12 chances that H₂ or CH₄ reacts at a collision with a metal were 1.6 decades off, too high in 12, which passes (rev-vdW-DF2 was 1.0 decades off, too high in 10, and passes). The 43 full layers' densities were 27% off, which misses. On metals the outcome was right for 42 of 43 molecules that react on heating, and 18 of 27 that leave whole, which misses. Another 5 of its slowest cases hadn't ended. No rate was checked for a precursor of Mo, Ru or Hf, on a native oxide, or for any precursor on a layer. The SiO₂ slab isn't in its lowest form. The values here count from the slab as it was prepared, unless they say otherwise.", "definitions": "Energies are electronic ones, in eV, with no zero-point term. A binding energy, a top and a reaction energy count from the surface and the molecule apart, and are negative where they lie lower. A reaction's top is its highest saddle, or what stands in for one, and its products may lie higher still. Its barrier is that top above the whole molecule's bound state, as it's given. No barrier was searched between that state and the gas or a path's start, so the desorption barrier is taken as the binding's size. A reaction's values are those of the site where its path was followed, and its product may lie lower at another. A table of the fastest reaction's rates takes each method's own fastest at each temperature. But on a layer each reaction's way in from the gas was followed too, and gives the top where it's the harder step. A star marks what is bound to the surface, and ·H a molecule or ligand that has taken up a hydrogen.", "rates": {"about": "Rates are by transition-state theory, from each named method's energies on r²SCAN+rVV10's structures, with a value for each temperature. The spread is the range of the methods' logarithms. rev-vdW-DF2 and optB88-vdW are close kin, so their agreement shows little. Gases are ideal, with their translation, rigid rotation, symmetry number and spin. Calculated vibrations are r²SCAN+rVV10's harmonic ones, of the whole molecule and of the surface's light atoms that it engages. A small imaginary one counts as real, and any under 50 cm⁻¹ is raised to that. Estimated vibrations come from a rule of ours, which turns a gas's rigid motions into soft vibrations and is fitted to calculated ones, so their prefactors are only typical ones. On 919 calculated states, most of them outside that fit, it misses the free energy's thermal part by 12% on average (about 13-fold in a rate at 280 °C), and by far more with bulky ligands, so it's shifted to match a like calculated state where there is one. For a bulky precursor that is bonded or reacting on an insulator's layer, that shift instead comes from fits of ours to how tightly its structure is held, made on about 4,000 calculated states. With each face left out in turn, they miss those states' thermal part by 5% on average (about threefold in a rate at 250 °C). They're less sure in the most crowded states, and at a top that is no saddle. On a conductor's layer the same fits are used, and are less sure, since they were made on insulators. They're corrected there by half of their mean miss on the clean face, for that precursor or else for others. Every site is taken to cover 0.2 nm², to match the calculated one, to ignore its neighbours and to trap each molecule that strikes it while it's empty. Desorption follows from that by detailed balance. “At once” marks a constant over kT/h, about 10¹³ s⁻¹, where this theory fails and no spread is given. A reaction's rate is how fast an unreacted site is converted for good, if that were its only reaction. A product can fall back until its by-product leaves, or until a further step uses it up, which is assumed to take a second. Only the time that a site spends unreacted is counted, so a rate can exceed that step's. An H atom that splits off an arriving molecule on a metal is assumed not to return. The rate includes the wait for a molecule, so it can't exceed the collisions, and methods that all reach that limit may still differ on the barrier. Tunnelling, other conformers and a weakly bound molecule's free gliding are left out, so the spread isn't the whole error. These are single steps on an ideal face, and not rates of growth.", "celsius": [150, 250, 350], "pressures_Pa": {"precursor": 10, "inhibitor": 100}}, "surfaces": {"O-covered Mo": {"is": "Mo(110), with half a layer of O in threefold hollows (2×1)", "note": "The pattern of O is borrowed from W(110).", "work_function_eV": {"r²SCAN+rVV10": 5.17}}, "SiO₂": {"is": "amorphous SiO₂ with 4.1 OH per nm²", "note": "This is one patch of 1.5 nm² of one glass, whose sites differ from each other and from other patches'. It has strained small rings, and hollows about 5 Å deep.", "its_form_here": "These are the values of another form of the surface, 0.02 eV below the prepared one in r²SCAN+rVV10, to which it relaxed once a molecule was taken off.", "slab's_band_edges_from_the_vacuum_eV": {"r²SCAN+rVV10": {"highest_filled": -7.92, "lowest_empty": -1.73}, "HSE06-D3(BJ)": {"highest_filled": -8.86, "lowest_empty": -1.55}}}}, "precursor_on_the_clean_surfaces": {"O-covered Mo": {"cell": "1.12 nm², 72 atoms before the gas, 3×3 k-points and 540 eV", "doubts": ["Some of these results are doubtful; see the notes after them."], "whole_molecule": {"held_by": "4 bonds between its C and the face's Mo, 3 bonds between its O and the face's Mo and 1 bond between its Ru and the face's Mo", "shortest_distances_Å": {"its C to the face's Mo": 2.2, "its O to the face's Mo": 2.16, "its Ru to the face's Mo": 3.04}, "its_most_stretched_bond": "C–O, by 14%", "bader_charge_of_the_bound_molecule_e": -1.03, "binding_energy_eV": {"r²SCAN+rVV10": -1.01, "rev-vdW-DF2": -0.69, "optB88-vdW": -0.71, "spread": "0.32 eV (32%)"}, "vibrations": "calculated"}, "fastest_reaction_by_r²SCAN+rVV10_at_250_C": {"equation": "Ru(tmm)(CO)₃ → C₇H₅O₃Ru* + H*, by C–H scission, on the face's metal atoms", "doubts": ["Some of these results are doubtful; see the notes after them."], "sort": "scission of one of its C–H bonds on the face's metal atoms", "lengths_at_its_top_Å": {"C–H, parting": 1.12}, "bader_charge_of_the_gas's_atoms_at_its_end_e": -0.51, "reaction_energy_eV": {"r²SCAN+rVV10": -1.06, "rev-vdW-DF2": -0.73, "optB88-vdW": -0.8, "spread": "0.33 eV (31%)"}, "vibrations": "calculated", "log10_prefactor_per_second_at_250_C": 14.2, "notes_on_the_results": {"doubts": ["By r²SCAN+rVV10 at 250 °C its H could return within a second, so its rate holds only if that H is carried off.", "Its saddle is very loose, or another motion's."]}}, "other_reactions": [{"equation": "Ru(tmm)(CO)₃ → Ru(CO)₃* + tmm*", "doubts": ["Some of these results are doubtful; see the notes after them."], "r²SCAN+rVV10": {"reaction_energy_eV": -1.24}, "notes_on_the_results": {"doubts": ["At 250 °C its product mostly falls back.", "On its path the molecule comes near its periodic image, so the values include that contact.", "Its reaction energy is that of a lower form of the product, to which no way was calculated."]}}, {"equation": "Ru(tmm)(CO)₃ → Ru(tmm)(CO)₂* + CO*", "r²SCAN+rVV10": {"reaction_energy_eV": -1.22}, "notes_on_the_results": {"doubts": ["At 250 °C its product mostly falls back."]}}, {"equation": "Ru(tmm)(CO)₃ → RuC₆H₆O₂* + CO*", "r²SCAN+rVV10": {"reaction_energy_eV": -1.22}, "notes_on_the_results": {"doubts": ["At 250 °C its product mostly falls back."]}}], "notes_on_the_results": {"doubts": ["The lowest pose, at -1.82 eV in r²SCAN+rVV10, has one of the molecule's own bonds open. It isn't taken as the bound molecule, as a reaction's path opens such a bond on its way. That can be easy, and a molecule that settles in that pose is held more firmly, and may face higher barriers, than is given."]}}, "SiO₂": {"cell": "1.45 nm², 101 atoms before the gas, 1×1 k-points and 540 eV", "whole_molecule": {"held_by": "1 hydrogen bond between its O and the face's H", "shortest_distances_Å": {"its O to the face's H": 2.04}, "bader_charge_of_the_bound_molecule_e": 0.04, "binding_energy_eV": {"r²SCAN+rVV10": -0.86, "rev-vdW-DF2": -0.73, "optB88-vdW": -1.06, "HSE06-D3(BJ)": -0.93, "ωB97M-V": -0.89, "spread": "0.33 eV (38%)"}, "vibrations": "calculated", "desorption": {"log10_prefactor_per_second_at_250_C": 17.6, "log10_rate_constant_per_second": {"r²SCAN+rVV10": [8.8, 10.5, 11.6], "rev-vdW-DF2": [10.3, 11.7, 12.7], "optB88-vdW": [6.3, 8.5, 9.9], "HSE06-D3(BJ)": [7.9, 9.8, 11.0], "ωB97M-V": [8.4, 10.2, 11.4], "spread": [4.0, 3.2, 2.8]}}}, "fastest_reaction_by_r²SCAN+rVV10_at_250_C": {"equation": "O–H* + Ru(tmm)(CO)₃ → O–Ru(CO)₃(tmm·H)*", "doubts": ["Some of these results are doubtful; see the notes after them."], "sort": "addition of the face's O–H to its tmm ligand and its Ru", "lengths_at_its_top_Å": {"O–H, parting": 1.51, "H–C, forming": 1.3, "Ru–O, forming": 3.41}, "bader_charge_of_the_gas's_atoms_at_its_end_e": 0.73, "reaction_energy_eV": {"r²SCAN+rVV10": -1.23, "rev-vdW-DF2": -1.05, "optB88-vdW": -1.39, "HSE06-D3(BJ)": -1.19, "ωB97M-V": -1.33, "spread": "0.34 eV (28%)"}, "vibrations": "calculated", "log10_prefactor_per_second_at_250_C": 12.0, "notes_on_the_results": {"doubts": ["By r²SCAN+rVV10 at 250 °C its product mostly falls back, so its rate rests on the assumed further step, and would be higher if that is quicker.", "Its reaction energy is that of a lower form of the product, to which no way was calculated."]}}, "other_reactions": [{"equation": "Ru(tmm)(CO)₃ → Ru(tmm)(CO)₂* + CO", "doubts": ["Some of these results are doubtful; see the notes after them."], "r²SCAN+rVV10": {"reaction_energy_with_the_by_product_in_the_gas_eV": 0.93}, "notes_on_the_results": {"doubts": ["Its saddle is very loose, or another motion's."]}}]}}, "inhibitor_on_the_clean_surfaces": {"O-covered Mo": {"cell": "1.12 nm², 72 atoms before the gas, 3×3 k-points and 540 eV", "whole_molecule": {"held_by": "1 bond between its N and the face's Mo", "shortest_distances_Å": {"its N to the face's Mo": 2.4}, "its_most_stretched_bond": "N–C, by 3%", "bader_charge_of_the_bound_molecule_e": 0.15, "binding_energy_eV": {"r²SCAN+rVV10": -1.38, "rev-vdW-DF2": -1.22, "optB88-vdW": -1.35, "spread": "0.16 eV (12%)"}, "vibrations": "calculated", "desorption": {"log10_prefactor_per_second_at_250_C": 17.9, "log10_rate_constant_per_second": {"r²SCAN+rVV10": [3.0, 5.8, 7.8], "rev-vdW-DF2": [4.9, 7.4, 9.1], "optB88-vdW": [3.3, 6.1, 8.0], "spread": [1.9, 1.6, 1.3]}}}, "fastest_reaction_by_r²SCAN+rVV10_at_250_C": {"equation": "aniline → NHPh* + H*, by N–H scission, with the H going to the face's O", "doubts": ["Some of these results are doubtful; see the notes after them."], "sort": "scission of its N–H bond at the face's O", "lengths_at_its_top_Å": {"N–H, parting": 1.41, "H–O, forming": 1.11}, "bader_charge_of_the_gas's_atoms_at_its_end_e": 0.19, "reaction_energy_eV": {"r²SCAN+rVV10": -0.98, "rev-vdW-DF2": -0.76, "optB88-vdW": -0.84, "spread": "0.22 eV (22%)"}, "vibrations": "calculated and estimated", "log10_prefactor_per_second_at_250_C": 12.7, "notes_on_the_results": {"doubts": ["By r²SCAN+rVV10 at 250 °C its H could return within a second, so its rate holds only if that H is carried off.", "Its reaction energy is that of a lower form of the product, to which no way was calculated."]}}, "other_reactions": [{"equation": "aniline → NHPh* + H*, by N–H scission, on the face's metal atoms", "r²SCAN+rVV10": {"reaction_energy_eV": -1.77}}, {"equation": "aniline → C₆H₆N* + H*, by C–H scission, with the H going to the face's O", "r²SCAN+rVV10": {"reaction_energy_eV": -0.81}, "notes_on_the_results": {"doubts": ["At 250 °C its product mostly falls back."]}}, {"equation": "aniline → C₆H₆N* + H*, by C–H scission, on the face's metal atoms", "doubts": ["Some of these results are doubtful; see the notes after them."], "r²SCAN+rVV10": {"reaction_energy_eV": -1.18}, "notes_on_the_results": {"doubts": ["Its reaction energy is that of a lower form of the product, to which no way was calculated."]}}]}, "SiO₂": {"cell": "1.45 nm², 101 atoms before the gas, 1×1 k-points and 540 eV", "whole_molecule": {"held_by": "1 hydrogen bond between its N and the face's H", "shortest_distances_Å": {"its N to the face's H": 1.73}, "bader_charge_of_the_bound_molecule_e": 0.11, "binding_energy_eV": {"r²SCAN+rVV10": -1.13, "rev-vdW-DF2": -1.03, "optB88-vdW": -1.3, "HSE06-D3(BJ)": -1.16, "ωB97M-V": -1.17, "spread": "0.27 eV (24%)"}, "vibrations": "calculated", "desorption": {"log10_prefactor_per_second_at_250_C": 17.4, "log10_rate_constant_per_second": {"r²SCAN+rVV10": [5.1, 7.5, 9.0], "rev-vdW-DF2": [6.3, 8.5, 9.9], "optB88-vdW": [3.1, 5.8, 7.7], "HSE06-D3(BJ)": [4.7, 7.2, 8.8], "ωB97M-V": [4.7, 7.1, 8.7], "spread": [3.2, 2.7, 2.2]}}}, "fastest_reaction_by_r²SCAN+rVV10_at_250_C": {"equation": "OH* + aniline → NHPh* + H₂O", "doubts": ["Some of these results are doubtful; see the notes after them."], "sort": "condensation of its N–H with the face's O–H group", "lengths_at_its_top_Å": {"N–H, parting": 1.34, "O–H, parting": 1.34, "Si–N, forming": 1.85, "H–O, forming": 1.18}, "desorption_barrier_of_the_by_product_eV": {"r²SCAN+rVV10": 0.5, "rev-vdW-DF2": 0.38, "optB88-vdW": 0.46, "HSE06-D3(BJ)": 0.39, "ωB97M-V": 0.47, "spread": "0.12 eV (24%)"}, "vibrations": "calculated", "log10_prefactor_per_second_at_250_C": 11.8, "notes_on_the_results": {"doubts": ["An approximate top stands in for its transition state, so its rate is rough.", "Its top is a saddle that a separate search of ours found, and wasn't converged again here."]}}, "other_reactions": [{"equation": "aniline → NHPh* + H*, by N–H scission, opening one of the face's Si–O bonds", "r²SCAN+rVV10": {"reaction_energy_eV": -0.46}, "notes_on_the_results": {"doubts": ["At 250 °C its product mostly falls back."]}}]}}, "inhibitor_layers": {"O-covered Mo": {"form": "a layer of C₆H₆N from aniline, held by N–Mo bonds (aniline → C₆H₆N* + ½ H₂)", "molecules_in_the_cell": 7, "molecules_per_nm2": 3.9, "height_Å": 5.0, "bonds_to_the_face": {"N–Mo": {"for_each_molecule": 2.0, "mean_Å": 2.18}}, "share_of_the_face_hidden_from_above": 0.95, "widest_opening_from_above_Å": 1.2, "widest_opening_with_one_missing_Å": 2.1, "energy_of_adding_the_first_eV": {"r²SCAN+rVV10": -1.37, "rev-vdW-DF2": -1.2, "optB88-vdW": -1.28, "spread": "0.17 eV (12%)"}}, "SiO₂": {"form": "a layer of C₆H₆N from aniline, held by N–Si bonds, in place of some of the face's OH (aniline + OH* → C₆H₆N* + H₂O)", "molecules_in_the_cell": 5, "molecules_per_nm2": 3.4, "height_Å": 3.9, "bonds_to_the_face": {"N–Si": {"mean_Å": 1.7}}, "hydrogen_bonds": {"the face's O–H to its N": {"for_each_molecule": 0.2, "mean_Å": 1.78}, "its N–H to the face's O": {"for_each_molecule": 0.2, "mean_Å": 2.17}}, "share_of_the_face_hidden_from_above": 0.81, "widest_opening_from_above_Å": 3.2, "widest_opening_with_one_missing_Å": 4.3, "energy_of_adding_the_first_eV": {"r²SCAN+rVV10": 0.11, "rev-vdW-DF2": 0.12, "optB88-vdW": -0.07, "HSE06-D3(BJ)": -0.05, "ωB97M-V": 0.0, "spread": "0.19 eV (173%)"}, "notes_on_the_results": {"doubts": ["By r²SCAN+rVV10 this form wouldn't be taken up in 100 s at 100 Pa and then stay for a second, between 100 and 300 °C, so the layer may not form.", "At 200 °C, with the inhibitor at 100 Pa and what it gives off at 0.1 Pa, this layer's free energy is about 0.4 eV a cell above that of a layer of 1 molecule, by r²SCAN+rVV10 and a lone molecule's thermal terms. So it would fill only with more of the inhibitor, or less of that gas."]}}}, "precursor_on_a_full_layer": {"O-covered Mo": {"cell": "1.82 nm², with 208 atoms in the slab and its layer, 2×2 k-points and a cutoff of 540 eV", "not_searched": ["No attack on the inhibitor was searched, since none of the usual sorts suits it and this precursor.", "The clean face's reaction Ru(tmm)(CO)₃ → C₇H₅O₃Ru* + H*, by C–H scission, on the face's metal atoms wasn't searched here.", "The clean face's reaction Ru(tmm)(CO)₃ → Ru(CO)₃* + tmm* wasn't searched here.", "The products of scission of its Ru–CO bond didn't keep their bonds as DFT relaxed them."], "whole_molecule": {"held_by": "no bond or hydrogen bond, going by distances", "shortest_distances_Å": {"its O to an inhibitor's H": 2.32}, "height_of_its_Ru_above_the_undisturbed_layer's_highest_heavy_atom_Å": 2.4, "bader_charge_of_the_bound_molecule_e": -0.03, "binding_energy_eV": {"r²SCAN+rVV10": -0.47, "rev-vdW-DF2": -0.37, "optB88-vdW": -0.58, "spread": "0.21 eV (45%)"}, "vibrations": "estimated", "desorption": {"log10_rate_constant_per_second": {"r²SCAN+rVV10": ["at once", "at once", "at once"], "rev-vdW-DF2": ["at once", "at once", "at once"], "optB88-vdW": [12.0, "at once", "at once"]}}}}, "SiO₂": "It wasn't calculated, since this layer isn't shown to stay at any of these temperatures, by any of the methods."}, "precursor_on_a_layer_with_one_molecule_missing": {"O-covered Mo": {"cell": "1.82 nm², with 195 atoms in the slab and its layer, 2×2 k-points and a cutoff of 540 eV", "not_searched": ["No attack on the inhibitor was searched, since none of the usual sorts suits it and this precursor.", "The clean face's reaction Ru(tmm)(CO)₃ → C₇H₅O₃Ru* + H*, by C–H scission, on the face's metal atoms wasn't searched here.", "The clean face's reaction Ru(tmm)(CO)₃ → Ru(CO)₃* + tmm* wasn't searched here.", "The products of scission of its Ru–CO bond didn't keep their bonds as DFT relaxed them."], "whole_molecule": {"held_by": "no bond or hydrogen bond, going by distances", "shortest_distances_Å": {"its O to an inhibitor's H": 2.34}, "height_of_its_Ru_above_the_undisturbed_layer's_highest_heavy_atom_Å": 1.6, "bader_charge_of_the_bound_molecule_e": -0.03, "binding_energy_eV": {"r²SCAN+rVV10": -0.61, "rev-vdW-DF2": -0.48, "optB88-vdW": -0.74, "spread": "0.26 eV (43%)"}, "vibrations": "estimated", "desorption": {"log10_prefactor_per_second_at_250_C": 17.6, "log10_rate_constant_per_second": {"r²SCAN+rVV10": [11.7, 12.8, "at once"], "rev-vdW-DF2": ["at once", "at once", "at once"], "optB88-vdW": [10.0, 11.5, 12.4]}}}}, "SiO₂": "It wasn't calculated, since this layer isn't shown to stay at any of these temperatures, by any of the methods."}, "comparison": {"about": "These are calculated steps on ideal slabs, and no forecast of whether or where a film grows, even where the methods agree. A rule that we built on such steps called 22 of 50 published cases of selective deposition rightly (44%), where always saying “no selectivity” gets 25. What follows comes from the same states as the rates above. The precursor's uptake is how often an empty site gains it for at least a second. Where the bound molecule stays that long, every collision is assumed to count, less any that a calculated saddle before that state turns back. Otherwise it's the collisions times the chance of its likeliest reaction that leaves its central atom there. It has a range where a product can fall back or carry that atom off, or where the whole molecule, if it ignored its neighbours, would fill most sites but leaves within a second, as the further step that uses that state up takes a second or no time. Where r²SCAN+rVV10 has a by-product leave within that second, its calculated exit is the further step, and gives no range. By our own criterion the inhibitor stays where a lone molecule takes the layer's form within 100 s at 100 Pa, and then can't return to the gas within a second. A form that loses an H to a metal, or an acidic one to a bare metallic nitride's N or a metal's adsorbed O (whose hop to the metal is assumed), stays instead unless it's over 0.2 eV uphill in free energy, with that H adsorbed or gone as H₂ at 0.1 Pa, and always where we lack the H's energy. The layer is then taken to be complete, unless heat removes one of its molecules, or takes one over the top of a scission on a metal (other than a β hydrogen's), within a second, which may only thin it, and the precursor then has no rate. Nor has it where a form that wouldn't last crosses such a top, or loses one of two fragments other than H, sooner than it returns to the gas. Otherwise, where no form stays the surface is taken to be clean, though a few molecules may still break there, and where only another form does, whose layer wasn't calculated, the precursor has no rate. A layer is full by our own cut-off on what a further molecule gains, and a missing molecule's site is as it was before the inhibitor came. Further bonds, cross-links and reactions of a molecule's leftover ligands are left out, and only a few sorts of loss were searched. A form that has given off a by-product is assumed not to return, though on a hydroxylated oxide it might, by taking a neighbouring OH's proton.", "the_inhibitor's_fate": {"O-covered Mo": {"note": "These leave out its decomposition, which has no calculated rate.", "r²SCAN+rVV10": ["stays unless it decomposes", "stays unless it decomposes", "stays unless it decomposes"], "rev-vdW-DF2": ["stays unless it decomposes", "stays unless it decomposes", "stays unless it decomposes"], "optB88-vdW": ["stays unless it decomposes", "stays unless it decomposes", "stays unless it decomposes"]}, "SiO₂": {"r²SCAN+rVV10": ["reacts too slowly to stay", "reacts too slowly to stay", "reacts too slowly to stay"], "rev-vdW-DF2": ["reacts too slowly to stay", "reacts too slowly to stay", "reacts too slowly to stay"], "optB88-vdW": ["reacts too slowly to stay", "reacts too slowly to stay", "reacts too slowly to stay"], "HSE06-D3(BJ)": ["reacts too slowly to stay", "reacts too slowly to stay", "reacts too slowly to stay"], "ωB97M-V": ["reacts too slowly to stay", "reacts too slowly to stay", "reacts too slowly to stay"]}}, "log10_of_the_precursor's_uptake_on_O-covered Mo_over_that_on_SiO₂": {"without the inhibitor": {"r²SCAN+rVV10": ["2.4 to 7.5", "2.3 to 7.3", "1.5 to 8.3"], "rev-vdW-DF2": ["0.4 to 5.0", "0.5 to 5.9", "0.5 to 7.1"], "optB88-vdW": ["-1.9 to 3.2", "-1.4 to 4.4", "-1.1 to 5.8"], "spread": [4.3, 3.7, 2.6]}}, "at_250_C": {"the inhibitor": "By r²SCAN+rVV10, on O-covered Mo the inhibitor stays unless it decomposes, and on SiO₂ it reacts too slowly to stay. On O-covered Mo the layer's form lasts only if the H that it loses is carried off. On O-covered Mo no rate is given for the layer's loss by heat or H₂. On SiO₂ the inhibitor would react in about 10^4.9 s, so a longer dose or a slightly lower barrier would leave some of it. On SiO₂ the inhibitor's own barrier is rough, as its top is no saddle.", "without the inhibitor": "By r²SCAN+rVV10, on O-covered Mo the precursor is taken up by reacting (Ru(tmm)(CO)₃ → C₇H₅O₃Ru* + H*, by C–H scission, on the face's metal atoms), at about 10^-1 s⁻¹, or at about 10^4 s⁻¹ if the product of another path (Ru(tmm)(CO)₃ → Ru(CO)₃* + tmm*), which can fall back, is used up at once. On O-covered Mo that reaction may have an easier way than the one that is given, so the rate may be too low. On O-covered Mo that holds only if the H that it loses doesn't return. On SiO₂ the precursor is taken up by reacting (O–H* + Ru(tmm)(CO)₃ → O–Ru(CO)₃(tmm·H)*), at about 10^-4 s⁻¹. Its calculated uptake is at least tenfold faster on O-covered Mo by r²SCAN+rVV10, but left undecided between the two by rev-vdW-DF2 and optB88-vdW."}}, "run_times": {"about": "Measured hours of all the calculations that this pair draws on, most of which other records share. A card is a GPU.", "programs": ["dft", "dft", "PET-MAD-S 1.6.0", "dft-python", "simple-dftd3 1.7"], "r²SCAN+rVV10": {"core_hours": 2280.22}, "rev-vdW-DF2": {"core_hours": 213.0}, "optB88-vdW": {"core_hours": 263.63}, "HSE06-D3(BJ)": {"core_hours": 3.92, "card_hours": 0.13}, "ωB97M-V": {"core_hours": 11.46, "card_hours": 0.27}, "searches, and other runs": {"core_hours": 583.03, "card_hours": 0.29}}}